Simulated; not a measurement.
{"formula": "Tb4MgIr", "space_group": "F-43m", "property": "orbital make-up of the electronic states", "method": {"name": "r²SCAN, with Löwdin's projections of the states", "program": "our DFT code", "known_error": "In our tests on 61 crystals, our DFT code and VASP agreed within 0.05 eV on a centre and 1 point on a share nine times in ten, but another choice of orbitals often changes a share by 10 to 60% of itself, and typically moves a centre by 0.1 eV, or by 0.3 for an early metal's d and 0.7 for a metal's p."}, "notes": ["Our DFT code projects the states on free atoms' orbitals, made orthogonal by Löwdin's method, and our own script averages over energy, so counts and shares are approximate.", "A shell's centre is the mean energy of the middle 80% of its filled states, over all its element's atoms, and its marks are the means around their 10% and 90% points. Its count includes its share of the bonds, so a formally empty shell has one too.", "Energies are from the Fermi level, and states are counted down to −12 eV, or −17 for Tb 5d. A shell may have gaps between its marks, so its centre is a mean and needn't be a level. Weight in a distant band can pull a mark far out, and the centre too.", "Densities of states are of both spins, and are converged to about 5%, except beside narrow peaks and in dips. Those at the Fermi level are averaged over about 0.1 eV, so beside a steep edge they take in its tail.", "The rest of the states lies in shells that aren't named, such as most elements' outer s, or in no orbital, as between the atoms. Most metals' empty p shells aren't projected on, so their neighbours' counts and shares take in part of that weight.", "The d shell of Tb is wide enough to take in part of the neighbours' states, so its weight in the filled states and at the Fermi level can be too high.", "These states are calculated without spin–orbit coupling, which would split Ir 5d.", "The remaining notes are on the crystal's structure and ground state.", "Tb is calculated as trivalent, with its 4f electrons held in the core, so their moment and levels are left out. Its PAW file is pslibrary's, regenerated with an added f projector that was set by agreement with VASP.", "The ground state's values with spin–orbit coupling are our DFT code's without it, plus the changes that VASP finds in r²SCAN, since our DFT code can't add it with our PAW files that hold 4f electrons in the core."], "values": {"filled_shells": {"Tb 5d": {"electrons_per_atom": 2.2, "centre_eV": -1.53, "lower_mark_eV": -3.4, "upper_mark_eV": -0.2}, "Ir 5d": {"electrons_per_atom": 8.1, "centre_eV": -2.81, "lower_mark_eV": -3.4, "upper_mark_eV": -1.9}}, "states_at_the_fermi_level_per_eV_per_atom": 0.77, "mean_states_per_eV_per_atom_in_ranges_from_the_fermi_level": {"−1.5 to 0 eV": 0.72, "−0.3 to 0 eV": 1.09, "0 to 0.3 eV": 0.74, "0 to 1.5 eV": 0.9}, "shares_at_the_fermi_level_percent": {"Tb 5d": 80, "Ir 5d": 3, "the rest": 17}, "states_at_the_fermi_level_per_eV_per_atom_of_its_element": {"Tb 5d": 0.92, "Ir 5d": 0.14}}, "structure": {"cell": {"a": 13.739}, "sites": [["Tb", "16e", 0.0959, 0.0959, 0.0959], ["Tb", "24f", 0.3124, 0, 0], ["Tb", "24g", 0.5621, 0.25, 0.25], ["Mg", "16e", 0.329, 0.329, 0.329], ["Ir", "16e", 0.8911, 0.8911, 0.8911]], "relaxed_in": "r²SCAN", "starting_structure": "a calculated one from the Materials Project"}, "ground_state": {"method": "r²SCAN", "program": "our DFT code", "energy_above_hull_meV_per_atom": 0, "magnetic_order_without_4f_moments": "none"}, "notes_on_the_results": {"notes": ["Within 1.5 eV of the Fermi level the density of states, per eV and atom and averaged over about 0.1 eV, is highest (1.27) at −0.25 eV. It stays above half of that from −0.68 to +1.18 eV. Within 1.5 eV of the Fermi level it is lowest (0.35) at −1.20 eV."]}, "run_times": {"this_property": ["Our DFT code, r²SCAN single point with density of states (24 atoms, 5×5×5 k-mesh, 9×9×9 k-mesh for the density of states): 1.7 min on 16 vCPUs (AMD EPYC)."]}}